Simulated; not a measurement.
{"formula": "Mn3Ga2O8", "space_group": "C2/m", "property": "dielectric response", "method": {"name": "r²SCAN+U (U = 1.7 eV on Mn) finite displacements for the vibrations and the Born charges, by forces and Berry phases, and HSE06 perturbation theory for the electronic permittivity, at 0 K, in its magnetic order and averaged over that order's domains", "program": "dft", "known_error": "In our tests of this method on magnetic insulators in which HSE06 gave a value, most of them with a U, the electronic permittivity was typically 5% from the measured one (12 crystals, whose mean errors reached 10%), and the static one typically 7% (15, many measured at room temperature, whose mean errors reached 21%)."}, "notes": ["Perturbation theory here doesn't take r²SCAN with spin, so the electronic permittivity is HSE06's, on the same structure.", "The indices and the reflectance, at normal incidence, hold well below the gap and above the vibrations, and the polarisability is by Clausius and Mossotti's relation. A single permittivity is a mean over directions, and the single index and the reflectance follow from the mean electronic permittivity. The principal indices are listed lowest first, and the birefringence is their spread.", "Tensors have x along a and y in the plane of a and b, and a Born tensor is that of the atom at its site's listed position, with a row for each direction of the field. An element's sites are numbered in the structure's order.", "The listed frequencies are harmonic, at Γ and transverse, with each degenerate set given once. Stability away from Γ wasn't calculated.", "The remaining notes are on the crystal's structure and ground state.", "In our tests on oxides, the gap in r²SCAN with a U missed measured ones by 0.5 eV on average, and was about as often too wide as too narrow.", "r²SCAN+U can choose the wrong magnetic order, or give one to a crystal that really has none."], "values": {"static_permittivity": 11.3, "electronic_permittivity": 4.64, "ionic_permittivity": 6.66, "refractive_index": 2.15, "principal_refractive_indices": [2.02, 2.202, 2.235], "birefringence": 0.215, "reflectance_below_the_gap": 0.134, "electronic_polarisability_Å3_per_formula_unit": 18.5, "static_permittivity_tensor": [[11.1, 0, 0.7], [0, 10.9, 0], [0.7, 0, 11.9]], "electronic_permittivity_tensor": [[4.23, 0, -0.3], [0, 4.99, 0], [-0.3, 0, 4.7]], "born_charges_e": [{"site": "Mn1", "mean": 3.76, "tensor": [[3.64, 0, -1.29], [0, 3.39, 0], [0.4, 0, 4.25]]}, {"site": "Mn2", "mean": 3.13, "tensor": [[1.73, 0, 0.02], [0, 4.28, 0], [-0.45, 0, 3.37]]}, {"site": "Ga", "mean": 3.34, "tensor": [[4.03, 0, 0.06], [0, 3.39, 0], [-0.4, 0, 2.6]]}, {"site": "O1", "mean": -2.01, "tensor": [[-0.98, 0, -0.02], [0, -1.99, 0], [0.05, 0, -3.05]]}, {"site": "O2", "mean": -2.07, "tensor": [[-1.72, 0, 0.72], [0, -2.58, 0], [0.79, 0, -1.91]]}, {"site": "O3", "mean": -2.14, "tensor": [[-2.44, -0.66, -0.07], [-0.81, -2.4, 0.04], [-0.1, 0.01, -1.57]]}], "infrared_active_frequencies_cm-1": [152, 161, 219, 269, 276, 314, 337, 346, 419, 423, 492, 511, 517, 548, 565, 618, 624, 732], "permittivity_that_each_adds": [0.48, 0.05, 0.07, 1.52, 0.24, 0.27, 0.25, 0.03, 0.76, 0.01, 0.9, 1.18, 0.01, 0.12, 0.45, 0.01, 0.06, 0.25], "other_optical_frequencies_cm-1": [138, 157, 220, 256, 269, 283, 321, 377, 396, 418, 460, 486, 532, 549, 618, 628, 688, 766], "highest_polar_longitudinal_frequency_cm-1": 819}, "structure": {"cell": {"a": 9.516, "b": 5.592, "c": 5.311, "beta": 92.54}, "sites": [["Mn", "2a", 0, 0, 0], ["Mn", "4h", 0, 0.2524, 0.5], ["Ga", "4i", 0.2942, 0, 0.9292], ["O", "4i", 0.0907, 0, 0.325], ["O", "4i", 0.3928, 0, 0.6389], ["O", "8j", 0.1319, 0.2274, 0.882]], "relaxed_in": "r²SCAN+U (U = 1.7 eV on Mn)", "starting_structure": "a calculated one from the Alexandria database"}, "ground_state": {"method": "r²SCAN+U", "program": "dft", "energy_above_hull_meV_per_atom": 12, "magnetic_order": "antiferromagnetic"}, "notes_on_the_results": {"notes": ["Of the 6.66 that the ions add to the mean permittivity, 1.52 comes from the vibration at 269 cm⁻¹ (kinetic energy 45% O, 31% Mn and 24% Ga), 1.18 from that at 511 cm⁻¹ (71% O and 24% Mn) and 0.90 from that at 492 cm⁻¹ (57% O and 40% Mn). The lowest vibration that adds 0.1 or more is at 152 cm⁻¹ (69% Mn, 20% Ga and 11% O), and adds 0.48. The polar vibrations' mean frequency, weighted by what each adds and taken over inverse squares, is 311 cm⁻¹.", "The lowest optical vibration's kinetic energy is 95% Mn, and the highest one's 95% O.", "The structure's symmetry forbids piezoelectricity.", "For comparison, the crystal was relaxed again and calculated wholly in PBEsol, with a U of 3.9 eV on Mn. Its volume there is 0.5% larger. Its gap on the k-mesh is then 1.44 eV. That gives a mean electronic permittivity of 5.57 and a static one of 12.0, with the lowest vibration at 135 cm⁻¹. That relaxation, and any run in PBEsol with phonons or Berry phases, count in this record's times, but not in its values."]}, "run_times": {"this_property": ["r²SCAN+U finite-difference Γ-point phonons with their ground state (26 atoms, 60 k-points, spin-polarised): 12 min on 16 vCPUs (AMD EPYC).", "r²SCAN+U single point with Berry-phase polarisation, 40 runs (26 atoms, 108 k-points, spin-polarised): 17 to 58 s each on 16 vCPUs (AMD EPYC), summing to 32 min.", "HSE06 single point (26 atoms, 16 k-points, spin-polarised): 4.4 min on 16 vCPUs (AMD EPYC).", "HSE06 DFPT permittivity and Born charges with their ground state (26 atoms, 16 k-points, further k-points of its own for the field's response, spin-polarised): 4.8 min on 32 vCPUs (AMD EPYC).", "PBEsol+U single point, 3 runs (26 atoms, spin-polarised): from 6 s (32 k-points) to 18 s (147 k-points) on 16 vCPUs (AMD EPYC), summing to 31 s.", "PBEsol+U search for the lowest filling of the orbitals (26 atoms, 8 k-points, spin-polarised, light settings): 13 s on 4 vCPUs (AMD EPYC 7R13).", "PBEsol+U relaxation (26 atoms, 32 k-points, spin-polarised, 5 steps): 4 s on one H100 GPU.", "PBEsol+U single point with band energies (26 atoms, 147 k-points, bands at 132 k-points, spin-polarised): 37 s on 16 vCPUs (AMD EPYC).", "PBEsol+U single point with band energies (26 atoms, 147 k-points, bands at 36 k-points, spin-polarised): 49 s on 4 vCPUs (Intel Xeon 6975P-C).", "PBEsol+U DFPT Γ-point phonons, permittivity and Born charges with their ground state (26 atoms, 90 k-points, further k-points of its own for the field's response, spin-polarised): 5.2 min on 16 vCPUs (AMD EPYC).", "Together these used 17 vCPU-hours and 4 s of an H100."]}}